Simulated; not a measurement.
{"material": "WSSe (S–W–Se from the bottom) on MoSe₂, parallel", "series": ["One layer on MoSe₂, parallel, on a common lattice: the upper layer changes", "WSSe (S–W–Se from the bottom) on one layer, parallel, on a common lattice: the lower layer changes"], "method": "Plane-wave PAW DFT in VASP, with static nuclei and a dipole correction, for a free-standing stack. It's relaxed in r²SCAN+rVV10 at 380 eV and 12×12 k-points, and again in each of rev-vdW-DF2, optB86b-vdW and LDA, on that method's own lattice. The layers are strained to one lattice, at which their tensions cancel, so there is no moiré. HSE06-D3(BJ) gives single points on the r²SCAN+rVV10 structures, at 350 eV and 9×9 k-points. The RPA is a single point on PBEsol's orbitals at the r²SCAN+rVV10 structures, at 350 eV and 6×6 k-points in a cell 21 Å high, extrapolated from a response of up to 150 eV, without its long-wave term. Levels are generalised Kohn–Sham ones, on the mesh and the lines of symmetry, or for HSE06 on its mesh and at the main method's edges and valleys. Spin–orbit coupling is left out unless it's named, and starts with spin were tried in r²SCAN+rVV10. Each layer's type of structure is assumed, and it may never have been made in that form. The whole upper layer is shifted along the cell's long diagonal, and at each shift only its mean place in the plane is held. Each stacking keeps its symmetry, which in the hollows is threefold. Barriers and stresses are read from a Fourier series through those energies and slopes. Real bilayers switch by moving their walls, so the barrier gives no coercive field. The FFT grids are set by hand, so that compared runs share them, and VASP warns wherever one is under its accurate size.", "definitions": "In the eclipsed stacking the facing anions lie over each other, and the hollow ones are a third and two thirds of the cell's long diagonal from it. A stacking's letters are its planes' sites from the bottom, with capitals for the anions and a space between layers. Two layers are parallel if the sites run the same way from the first plane of each to its second. The binding energy is against the layers alone on the same lattice, per area of one interface, and a spacing is between the facing planes of atoms. The potential's step is the electrostatic potential in the vacuum above less that below, and so is positive where the dipole points up. An electron's vacuum level is that much higher below than above. The polarisation is the dipole per area, which is ε₀ times the step. The moved electrons are those that cross the middle of a gap as the layers are put together.", "known_errors": ["Against measurements, r²SCAN+rVV10's mean absolute error, as a share of their mean, is 16% for the steps of BN's and four dichalcogenides' parallel stacks of 2 to 6 layers (chiefly Wang et al., arXiv:2108.07659, and Cao et al., arXiv:2407.20303; 14 values, mostly too low; 18% in changes between like cases, with 13 of 16 the right way; mark met); 2.8% for a BN bilayer's steps up to 1.7 GPa (arXiv:2609.30491; 5 values, mostly too high; 13% in changes between like cases, with 10 of 10 the right way; mark met); 6% for the splittings at K between the layers of WSe₂ (2 values; 36% in changes between like cases, with 1 of 1 the right way; mark met); 7% for bilayers' shear modes (10 values, mostly too low; 29% in changes between like cases, with 4 of 4 the right way; mark met); 6% for their breathing modes (7 values, mostly too low; 48% in changes between like cases, with 5 of 5 the right way; mark met); 51% for a shear wall's width in WS₂ (Weston et al., arXiv:1911.12664, who don't define it; 1 value, too high; mark missed); 0.3% for hexagonal layers' lattice constants, against their bulk crystals' (11 values, mostly too high; 2.2% in changes between like cases, with 53 of 53 the right way; mark met); 1.6% for the distances between layers' middles, against their bulk crystals' (13 values, mostly too high; 3.4% in changes between like cases, with 67 of 67 the right way; mark met). The marks are our own, and were set beforehand.", "Barriers and binding energies weren't checked against measurements. In an early sample of these bilayers, the bridge's energy differs from the RPA's by 6% (40 cases, and 30% at worst) in r²SCAN+rVV10, and by 77% (40 cases, mostly above, and 124% at worst) in HSE06-D3(BJ). Neither the RPA nor HSE06-D3(BJ) has its own spacings, on which that energy depends steeply.", "The LDA has no long-range dispersion. Its binding energies in an early sample of bilayers differ from r²SCAN+rVV10's by 34% (144 cases, mostly below, and 50% at worst).", "In an early sample, Quantum ESPRESSO differs from VASP by 7% (47 cases, mostly below, and at worst −9.9 against +1.9 mV) in the step, and 11% (56 cases, mostly below, and 18% at worst) in the bridge's energy. Each such percentage is the sum of the differences' sizes over the sum of the values'. A later case can differ by more than the sample's worst.", "A Janus layer's own step differs between the codes through Quantum ESPRESSO's potentials, which were made for PBE. In one MoSSe layer its step is 11% under VASP's with PseudoDojo's and 5% over with SG15's, while harder potentials move VASP's by under 2%.", "Band edges and gaps weren't checked against measurements. These methods' gaps, HSE06's included, are usually under a free layer's quasiparticle gap."], "layers_from_the_bottom": [{"layer": "MoSe₂", "structure": "trigonal prismatic (H)", "r²SCAN+rVV10": {"own_lattice_constant_A": 3.302, "strain_percent": -1.07, "size_of_its_own_step_V": 0.0}}, {"layer": "WSSe (S–W–Se from the bottom)", "structure": "trigonal prismatic (H)", "r²SCAN+rVV10": {"own_lattice_constant_A": 3.237, "strain_percent": 0.93, "size_of_its_own_step_V": 0.707}}], "symmetry": "The two hollow stackings aren't related by symmetry, so they can differ in energy, and their dipoles needn't be opposite.", "lattice_constant_A": {"r²SCAN+rVV10": 3.267, "rev-vdW-DF2": 3.261, "optB86b-vdW": 3.259, "LDA": 3.216}, "binding_energy_in_the_lower_hollow_meV_per_A2": {"r²SCAN+rVV10": 21.64, "LDA": 13.25}, "stackings": {"first hollow": {"sites": "AbA BcB", "spacing_A": {"r²SCAN+rVV10": 3.167, "rev-vdW-DF2": 3.066, "optB86b-vdW": 3.084, "LDA": 2.941}, "potential's_step_mV": {"r²SCAN+rVV10": 609.5, "rev-vdW-DF2": 591.6, "optB86b-vdW": 600.4, "LDA": 539.6, "HSE06-D3(BJ)": 657.7}, "upward_force_left_on_the_upper_layer_eV_per_A_per_cell": {"HSE06-D3(BJ)": -0.147}, "electrons_moved_up_1e12_per_cm2": {"r²SCAN+rVV10": [3.16]}, "shear_mode_of_rigid_layers_per_cm": {"r²SCAN+rVV10": 16.6, "rev-vdW-DF2": 18.0, "optB86b-vdW": 17.6, "LDA": 20.4}, "breathing_mode_of_rigid_layers_per_cm": {"r²SCAN+rVV10": 27.7, "rev-vdW-DF2": 28.9, "optB86b-vdW": 28.4, "LDA": 29.7}, "gap_eV": {"r²SCAN+rVV10": 1.122, "rev-vdW-DF2": 1.075, "rev-vdW-DF2 with spin–orbit coupling": 1.01, "optB86b-vdW": 1.104, "LDA": 1.042, "HSE06": 1.487}, "valence_and_conduction_edges_against_the_vacuum_above_eV": {"r²SCAN+rVV10": [-4.761, -3.64], "rev-vdW-DF2": [-4.748, -3.673], "rev-vdW-DF2 with spin–orbit coupling": [-4.734, -3.724], "optB86b-vdW": [-4.715, -3.611], "LDA": [-4.701, -3.66], "HSE06": [-4.933, -3.446]}, "their_places": {"r²SCAN+rVV10": ["Γ, with 47% and 53% on the layers from the bottom", "K, with 0% and 100% on the layers from the bottom"], "rev-vdW-DF2 with spin–orbit coupling": ["Γ, with 47% and 53% on the layers from the bottom", "K, with 0% and 100% on the layers from the bottom"], "HSE06": ["Γ, with 47% and 53% on the layers from the bottom", "K, with 0% and 100% on the layers from the bottom"]}}, "second hollow": {"sites": "AbA CaC", "energy_over_the_first_hollow_meV_per_cell": {"r²SCAN+rVV10": 4.4, "optB86b-vdW": 5.71, "LDA": 7.71, "HSE06-D3(BJ)": 7.87, "RPA@PBEsol": 4.31}, "spacing_A": {"r²SCAN+rVV10": 3.196, "rev-vdW-DF2": 3.108, "optB86b-vdW": 3.125, "LDA": 2.996}, "potential's_step_mV": {"r²SCAN+rVV10": 721.8, "rev-vdW-DF2": 720.1, "optB86b-vdW": 722.3, "LDA": 705.8, "HSE06-D3(BJ)": 762.0}, "upward_force_left_on_the_upper_layer_eV_per_A_per_cell": {"HSE06-D3(BJ)": -0.144}, "electrons_moved_up_1e12_per_cm2": {"r²SCAN+rVV10": [-0.33]}, "shear_mode_of_rigid_layers_per_cm": {"r²SCAN+rVV10": 15.3, "rev-vdW-DF2": 16.2, "optB86b-vdW": 15.8, "LDA": 17.9}, "breathing_mode_of_rigid_layers_per_cm": {"r²SCAN+rVV10": 27.9, "rev-vdW-DF2": 28.7, "optB86b-vdW": 28.2, "LDA": 29.0}, "gap_eV": {"r²SCAN+rVV10": 1.09, "rev-vdW-DF2": 1.048, "rev-vdW-DF2 with spin–orbit coupling": 0.952, "optB86b-vdW": 1.078, "LDA": 1.054, "HSE06": 1.46}, "valence_and_conduction_edges_against_the_vacuum_above_eV": {"r²SCAN+rVV10": [-4.727, -3.636], "rev-vdW-DF2": [-4.717, -3.669], "rev-vdW-DF2 with spin–orbit coupling": [-4.674, -3.721], "optB86b-vdW": [-4.685, -3.607], "LDA": [-4.675, -3.621], "HSE06": [-4.903, -3.443]}, "their_places": {"r²SCAN+rVV10": ["Γ, with 53% and 47% on the layers from the bottom", "K, with 0% and 100% on the layers from the bottom"], "rev-vdW-DF2 with spin–orbit coupling": ["K, with 99% and 1% on the layers from the bottom", "K, with 0% and 100% on the layers from the bottom"], "HSE06": ["Γ, with 53% and 47% on the layers from the bottom", "K, with 0% and 100% on the layers from the bottom"]}}, "bridge": {"sites": "midway between the hollows", "energy_over_the_first_hollow_meV_per_cell": {"r²SCAN+rVV10": 17.24, "LDA": 23.45, "HSE06-D3(BJ)": 32.42, "RPA@PBEsol": 17.98}, "spacing_A": {"r²SCAN+rVV10": 3.293, "LDA": 3.113}, "potential's_step_mV": {"r²SCAN+rVV10": 668.8, "LDA": 628.9, "HSE06-D3(BJ)": 713.3}, "upward_force_left_on_the_upper_layer_eV_per_A_per_cell": {"HSE06-D3(BJ)": -0.136}}, "eclipsed": {"sites": "AbA AbA", "energy_over_the_first_hollow_meV_per_cell": {"r²SCAN+rVV10": 73.33, "optB86b-vdW": 75.41, "LDA": 75.64, "HSE06-D3(BJ)": 137.59}, "spacing_A": {"r²SCAN+rVV10": 3.8, "rev-vdW-DF2": 3.709, "optB86b-vdW": 3.715, "LDA": 3.725}, "potential's_step_mV": {"r²SCAN+rVV10": 680.1, "rev-vdW-DF2": 675.3, "optB86b-vdW": 682.3, "LDA": 648.0, "HSE06-D3(BJ)": 724.0}, "upward_force_left_on_the_upper_layer_eV_per_A_per_cell": {"HSE06-D3(BJ)": -0.112}}}, "sliding_between_the_hollows": {"change_in_the_step_from_the_first_to_the_second_mV": {"r²SCAN+rVV10": 112.4, "rev-vdW-DF2": 128.6, "optB86b-vdW": 121.9, "LDA": 166.2, "HSE06-D3(BJ)": 104.3}, "half_the_change_in_polarisation_pC_per_m": {"r²SCAN+rVV10": 0.497, "rev-vdW-DF2": 0.569, "optB86b-vdW": 0.54, "LDA": 0.736, "HSE06-D3(BJ)": 0.462}, "methods_agree_on_that_change's_sign": "yes", "methods_agree_on_the_lower_hollow": "yes", "barrier_from_the_lower_hollow_meV_per_cell": {"r²SCAN+rVV10": 17.3, "LDA": 23.55}, "barrier_from_the_lower_hollow_meV_per_A2": {"r²SCAN+rVV10": 1.872, "LDA": 2.63}, "barrier_from_the_higher_hollow_meV_per_cell": {"r²SCAN+rVV10": 12.9, "LDA": 15.84}, "largest_shear_stress_out_of_the_lower_hollow_MPa": {"r²SCAN+rVV10": 485.0, "optB86b-vdW": 537.0, "LDA": 700.0}}, "r²SCAN+rVV10_along_the_long_diagonal": {"shift_from_the_eclipsed_stacking_A": [0.0, 0.943, 1.886, 2.358, 2.829, 3.301, 3.772, 4.715], "energy_meV_per_cell": [73.33, 46.8, 0.0, 9.42, 17.24, 12.13, 4.4, 47.34], "spacing_A": [3.8, 3.528, 3.167, 3.227, 3.293, 3.243, 3.196, 3.532], "potential's_step_mV": [680.1, 663.7, 609.5, 630.7, 668.8, 703.7, 721.8, 682.4]}, "second_code": {"method": "rev-vdW-DF2 in Quantum ESPRESSO, with PseudoDojo's norm-conserving potentials at 90 Ry, on VASP's structures", "bridge's_energy_over_the_first_hollow_meV_per_cell": {"Quantum ESPRESSO": 17.8}, "first_hollow's_step_mV": {"VASP": 591.6, "Quantum ESPRESSO": 525.1}}, "r²SCAN+rVV10_structure_in_the_first_hollow": {"cell_A": [[2.8291, -1.6334, 0.0], [2.8291, 1.6334, 0.0], [0.0, 0.0, 24.0]], "fractional_positions": {"Se": "0.0000 0.0000 0.2974; 0.0000 0.0000 0.4368; 0.3333 0.3333 0.7026", "Mo": "0.3333 0.3333 0.3671", "S": "0.3333 0.3333 0.5688", "W": "0.6667 0.6667 0.6322"}}, "run_times": ["rev-vdW-DF2 single point in Quantum ESPRESSO, 3 runs (6 atoms): 267 to 306 s each on 16 vCPUs (AMD EPYC)."]}